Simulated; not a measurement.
{"film": "amorphous In–Ga–Zn oxide (In:Ga:Zn = 4:1:1)", "defect": "one added H", "method": "Plane-wave PAW DFT in VASP 6.6.1, with the potentials In_d, Ga_d_GW, Zn, O and H, at 450 eV, in a periodic amorphous cell of about 72 metal atoms, made self-consistent at the one k-point (¼, ¼, ¼). Each run begins with a rough one in PBEsol, which in a charged cell gives a BRMIX warning, as it starts from neutral atoms. Every run is a single point at a structure that r²SCAN relaxed in our DFT code, in a cell that a learned potential had quenched. A defect's structure is a minimum from a search about one site. It needn't be the lowest there, nor its charge the stable one. The cell has one defect for about 100 O, and a uniform background cancels any charge. Its O are matched to the perfect film's by the least movement, which also names any vacant site, and a distance from the defect is from the nearest of that site and its H. r²SCAN and LAK are meta-GGAs, and HSE06 is a screened hybrid. A quadrupole coupling, as NMR sees it, is C_Q = eQV_zz/h, where V_zz is the largest principal value in size of the electric field gradient at the nucleus, with the atoms at rest and no spin. η is that tensor's asymmetry, from 0 to 1, and near 1 the sign of C_Q means little. Q is 2.85783 for ²H, −25.58 for ¹⁷O, 772 for ¹¹⁵In, 107 for ⁷¹Ga and 122 for ⁶⁷Zn, in mb (Pyykkö, Mol. Phys. 116, 1328, 2018), the last good to 8%. The cores are frozen, so their polarisation is left out. The atoms described are any H, any hydroxyl's O, the nearest metal to any H on metal and, where electrons are trapped, the nearby metal or pair of metals whose spheres gain most s electrons in r²SCAN. Beside an H, those must also match the metals that hold the electrons in our DFT code. If that leaves no O or no metal, the most changed one is added, which is that within 4 Å whose 1s level the defect moves most, up or down. In, Ga and Zn count as bonded to O within 2.65, 2.35 and 2.5 Å, and to H within 2.45, 2.2 and 2.25, and H to O within 1.3.", "film's_making": "The film is modelled by 7 cubic, periodic and stoichiometric cells of 174 atoms, with no surface and no hydrogen of their own. A learned potential cooled each from a melt, at 10 K/ps from 1,900 to 700 K, at no pressure. 1 more of this film's cells was dropped for beginning to crystallise. r²SCAN relaxed the cells to zero pressure, though a cube keeps a shear stress of about 1 GPa, and aged them: it put a vacancy (neutral, and +2) or a proton at each O, or a hydride beside each metal atom, relaxed, undid that and relaxed again, and kept any form that was over 0.04 eV lower with no O–O or metal–metal bond. A wider search can still find lower ones. A sputtered or ALD film isn't made so, and its structure may differ.", "known_errors": "Against PySCF's r²SCAN with all electrons in 11 small molecules, the gradients at In, Ga and Zn were on average 10 to 12% too small with the usual potentials, and 2 to 4% with semicore ones, which free the next s and p shells. With either they were about 4% too small at O, and 3% too large at H. In four cells of amorphous InGaZnO₄, semicore potentials raised In's by 10%, Ga's by 9% and Zn's by 4%. No value here is corrected for that. In five defects' cells with the usual potentials, a cutoff of 600 eV or four k-points moved an element's in r²SCAN by under 1% on average. No larger cell was tried, and no second code has repeated a film.", "lab_check": "Against seven measured couplings of Zn, Ga and O in crystalline oxides and hydroxides, r²SCAN's median miss was 20%, which misses our bar of 15%, LAK's 20% and HSE06's 18%. r²SCAN's were 20 to 26% too small at three Ga, 43% at the one Zn, and up to 17% too large at three O. With semicore potentials, which we tried afterwards, its median miss was 18%. We found none at In or H, or in a film.", "series": "Quadrupole couplings: added H atoms in amorphous In–Ga–Zn oxide (In:Ga:Zn = 4:1:1)", "cell": {"name": "cell 6, site 173", "atoms_with_no_defect": "In48 Ga12 Zn12 O102", "side_Å": 13.17, "film's_density_g/cm³": 6.37}, "charge": "−1", "hydrogen_is": "H on metal", "atoms_within_4_Å_of_the_defect_or_described_below,_by_their_numbers_in_this_cell,_xyz_in_Å": "H 174: 0.00 0.00 0.00; Ga 58: 1.21 0.45 -0.95; Zn 70: -0.41 -1.07 1.44; O 114: -1.09 -0.28 -2.18; In 42: -2.24 0.73 -0.78; O 173: -2.04 -1.41 0.04; O 152: 0.15 0.51 2.46; O 163: 1.41 2.10 -0.07; Zn 62: 0.05 2.18 1.52; O 130: 2.12 -1.12 -1.21; O 129: -1.78 2.15 0.61; O 104: 0.60 -2.74 1.22; Ga 51: -1.72 -1.98 -1.73; O 120: 1.24 1.27 -2.67; O 127: 2.84 -0.85 1.72; In 35: 2.42 -2.42 0.38; O 79: -0.32 -3.07 -2.12; O 166: -1.77 -1.74 2.85; Zn 66: 1.28 3.15 -1.84; In 37: -0.11 0.27 -3.95; In 45: 1.94 0.07 3.47", "about_this_form": ["This form came from a search for H on metal, which usually isn't the lowest at this charge: in r²SCAN a hydroxyl beside a metal–metal bond is often lower.", "The film doesn't go back once this defect is undone, so its changes include a lasting rearrangement."], "nuclei": [{"nucleus": "²H of atom 174", "is": "an H on metal", "neighbours_(and_how_many_O_each_metal_has)": "Ga at 1.60 Å (3 O), Zn at 1.84 Å (4 O); nearest O at 2.45 and 2.48 Å", "C_Q_MHz": {"r²SCAN": 0.079, "LAK": 0.082, "HSE06": 0.081}, "η": {"r²SCAN": 0.23, "LAK": 0.23, "HSE06": 0.25}}, {"nucleus": "¹⁷O of atom 120", "is": "the most changed O within 4 Å", "neighbours_(and_how_many_O_each_metal_has)": "Ga at 1.91 Å (3 O), Zn at 2.06 Å (4 O), In at 2.11 Å (5 O), In at 2.34 Å (6 O)", "from_the_defect_Å": 3.21, "in_the_perfect_film": "Zn at 2.00 Å (4 O), Ga at 2.03 Å (5 O), In at 2.08 Å (5 O), In at 2.24 Å (6 O)", "moved_from_there_Å": 0.2, "in_the_perfect_film_in_r²SCAN": {"C_Q_MHz": -3.19, "η": 0.57}, "C_Q_MHz": {"r²SCAN": 2.58, "LAK": 2.34, "HSE06": 2.76}, "η": {"r²SCAN": 0.77, "LAK": 0.85, "HSE06": 0.74}}, {"nucleus": "⁷¹Ga of atom 58", "is": "the nearest metal to an H on metal", "neighbours": "O at 1.83, 1.89 and 1.91 Å; H at 1.60 Å; nearest metal Zn at 2.84 Å", "from_the_defect_Å": 1.6, "in_the_perfect_film": "O at 1.84, 1.90, 2.01, 2.03 and 2.03 Å; nearest metal Zn at 2.81 Å", "moved_from_there_Å": 1.31, "in_the_perfect_film_in_r²SCAN": {"C_Q_MHz": -21.0, "η": 0.34}, "C_Q_MHz": {"r²SCAN": 31.2, "LAK": 31.4, "HSE06": 32.3}, "η": {"r²SCAN": 0.17, "LAK": 0.16, "HSE06": 0.17}}], "other_atoms_within_4_Å": {"columns": "the atom (and its neighbours), its distance from the defect in Å, C_Q in MHz in the perfect film in r²SCAN, the same here in r²SCAN, LAK and HSE06, and η here in r²SCAN", "rows": ["Zn 70 (4 O and 1 H, was 4 O) 1.84 23.8 -17.6 -17.8 -18.5 0.44", "O 114 (In2Ga) 2.45 5.56 5.09 4.82 5.31 0.41", "In 42 (5 O) 2.48 279 235 232 248 0.98", "O 173 (In2GaZn) 2.48 2.46 3.19 3.01 3.41 0.39", "O 152 (InZn2) 2.51 5.21 4.82 4.48 4.99 0.13", "O 163 (InGaZn2) 2.53 -3.13 -3.54 -3.36 -3.71 0.81", "Zn 62 (4 O) 2.66 -18.7 -20.2 -20.5 -21.1 0.42", "O 130 (In2Ga) 2.68 4.84 5.69 5.27 5.98 0.39", "O 129 (InGaZn) 2.86 4.26 3.95 3.71 4.12 0.78", "O 104 (InZn2) 3.06 5.11 5.02 4.57 5.30 0.28", "Ga 51 (4 O) 3.14 -11.8 -12.0 12.0 -12.5 0.98", "O 127 (In3) 3.42 5.65 5.42 4.91 5.75 0.38", "In 35 (5 O) 3.45 -173 183 182 194 0.94", "O 79 (InGa2) 3.75 5.87 5.86 5.53 6.03 0.61", "O 166 (InGaZn2) 3.78 -3.22 -3.21 -3.09 -3.34 0.76", "Zn 66 (4 O) 3.86 -28.4 24.8 25.2 -25.7 0.99", "In 37 (5 O) 3.96 215 252 248 263 0.37", "In 45 (6 O) 3.98 145 165 163 174 0.49"]}, "run_times": ["r²SCAN ground state, with core levels and field gradients, in VASP, 2 runs (174 to 175 atoms): 996 to 1,341 s each on 16 vCPUs (AMD EPYC, Intel Xeon).", "LAK ground state, with core levels and field gradients, in VASP (175 atoms): 882 s on 16 vCPUs (AMD EPYC).", "HSE06 ground state, with core levels and field gradients, in VASP (175 atoms): 2,223 s on 16 vCPUs (Intel Xeon)."]}